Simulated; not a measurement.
{"fragment": "CH2CO", "formula": "C2H2O", "face": "Rh(100)", "about": "Part of a network of reactions for the thermal atomic layer deposition of Rh on itself. The slab was cut from the crystal at rev-vdW-DF2's lattice (a = 3.811 Å), and is 7.6 Å thick, with its lowest 60% of atoms held. In rev-vdW-DF2 its surface energy is 14% above that of the lowest face that was tried, (111). In rev-vdW-DF2's tests of this slab with Cl, CO and an adatom, a finer k-mesh than the energies' moved an energy of adsorption by up to 0.01 eV (0.6%), a wider cell (where the site was the same) by 0.007 eV (0.4%), and more held layers by 0.02 eV (1.1%), where the percentages are of those energies' mean size.", "method": "Plane-wave PAW DFT. rev-vdW-DF2 made the structures and vibrations, from starts that learned potentials proposed, and r²SCAN+rVV10, optB88-vdW and RPBE are single points on those structures. optB88-vdW is close kin to rev-vdW-DF2, so their agreement shows little, and RPBE has no dispersion, so it binds large fragments too weakly. A star marks what is adsorbed. Each fragment is alone in its cell on a clean face, where a film that grows is crowded and rough. Energies are electronic, with no zero-point energy unless they say so. The slab is Rh80, with its lowest 48 atoms held, in a cell of 1.16 nm² by 22.5 Å, with a dipole correction. Its k-mesh is 2×2 shifted for structures and 3×3 for energies, which are extrapolated from a Gaussian smearing of 0.2 eV. Each energy had a search for lower electronic states. rev-vdW-DF2's also tested for a magnet, and the other methods have spin only where it found one. Free molecules and solids were relaxed in rev-vdW-DF2 too, in cells and meshes of their own, and each method has one cutoff for them and the slab. Atoms count as bonded within 1.22 times the sum of their covalent radii plus 0.1 Å, and hollows of different stacking aren't told apart. Wavenumbers are with the slab held still, so by the reduced mass the stretch of a bond to one of its atoms is too low, by up to about half where that atom is much the lighter.", "search": "The learned potential PET-MAD relaxed 112 starts, which were made by docking it at random sites. It then tried 64 changes to the lowest. Another learned potential relaxed 144 more starts. DFT relaxed 5 of the proposed structures.", "known_errors": ["Against 9 binding energies of H, O and small molecules on Ru, Rh and Ir, derived from measurements, the mean absolute error was 0.33 eV (29% of the mean size) in rev-vdW-DF2, 0.49 (43%) in r²SCAN+rVV10, 0.33 (29%) in optB88-vdW and 0.29 (25%) in RPBE. In rev-vdW-DF2, all of them were too strong. RPBE's error is mostly that of NH₃ and two alkanes, which it binds too weakly or not at all. In rev-vdW-DF2, 7 differences between them of over 0.2 eV (0.61 on average) were 25% off, and 100% had the right sign. So rev-vdW-DF2 missed our pass mark (0.2 eV and 25%, with differences under 50% off and 85% right in sign). Trends between faces are barely tested. No measured case had a halogen, a precursor or a large ligand, or was on Mo or a compound.", "A random 75 early fragments were searched again, about three times as hard and from another seed. In rev-vdW-DF2 that found a state over 0.1 eV lower (3% of a mean formation energy) in 6 of them, by at most 0.8 eV. The larger ones among them had had about 50 to 65 starts on PET-MAD, where later ones have 112."], "adsorption_energy_eV": {"reaction": "CH2CO(g) → CH2CO*", "rev-vdW-DF2": -2.27, "r²SCAN+rVV10": -2.63, "optB88-vdW": -2.2, "RPBE": -1.23, "range": "1.40 eV, 67% of their mean size (0.43 eV without RPBE)", "signs": "agree"}, "formation_energy_eV": {"reaction": "2 CH4(g) + H2O(g) → CH2CO* + 4 H2(g)", "rev-vdW-DF2": 1.59, "r²SCAN+rVV10": 1.66, "optB88-vdW": 1.58, "RPBE": 2.72, "range": "1.14 eV, 60% of their mean size (0.08 eV without RPBE)", "signs": "agree"}, "desorption": {"about": "Whole, by detailed balance with an ideal gas, assuming that every collision sticks with no barrier, on 15 sites a nm². It may react sooner. The adsorbate's atoms vibrate harmonically on a rigid slab, with imaginary modes and those under 50 cm⁻¹ raised to that, which understates the entropy of what is loosely bound.", "°C": [200, 300, 400], "rev-vdW-DF2_zero_point_change_on_adsorbing_eV": 0.08, "free_energy_of_adsorption_at_10_Pa_eV": {"rev-vdW-DF2": [-0.88, -0.6, -0.32], "r²SCAN+rVV10": [-1.24, -0.96, -0.68], "optB88-vdW": [-0.81, -0.53, -0.25], "RPBE": [0.16, 0.44, 0.72]}, "log10_rate_constant_per_s": {"rev-vdW-DF2": [-5.3, -1.2, 1.6], "r²SCAN+rVV10": [-9.1, -4.4, -1.1], "optB88-vdW": [-4.6, -0.6, 2.1], "RPBE": [5.8, 7.9, 9.4], "range": [14.9, 12.3, 10.5], "range_without_RPBE": [4.5, 3.8, 3.2]}}, "in_rev-vdW-DF2": {"bonded": "C to 1 Rh; C to 2 Rh; O to 2 Rh", "bonds_to_the_slab_Å": {"C1–Rh(s)": [2.16], "C4–Rh(s)": [2.01, 2.16], "O5–Rh(s)": [2.12, 2.16]}, "own_bonds_Å": {"C1–H2": 1.1, "C1–H3": 1.09, "C1–C4": 1.43, "C4–O5": 1.34}, "bader_charge_e": -0.55, "bader_charges_e": {"C1": -0.09, "H2": 0.06, "H3": 0.06, "C4": 0.41, "O5": -0.98}, "work_function_eV": {"clean": 5.37, "with_it": 5.19}, "d_band_centre_of_the_bonded_atoms_when_clean_eV": -1.69, "largest_move_of_a_slab_atom_Å": 0.14, "wavenumbers_cm-1": "175 229 250 337 366 464 575 675 870 906 1064 1234 1397 3008 3109", "poses_and_their_eV_above_it_on_the_structures_mesh": [["C to 1 Rh; C to 2 Rh; O to 2 Rh", 0.0], ["C to 2 Rh (×2); H to 1 Rh; O to 1 Rh", 0.48], ["C to 2 Rh (×2); H to 1 Rh", 0.55], ["C to 1 Rh (×2)", 0.56]], "structure_Å": "C1 0.00 0.00 2.20; H2 -0.72 0.50 2.86; H3 0.31 -1.01 2.48; C4 0.90 0.81 1.45; O5 0.87 2.15 1.56; Rh(s) -0.58 -0.01 0.12; Rh(s) 2.17 0.07 0.09; Rh(s) -0.56 2.76 0.06; Rh(s) 2.24 2.77 0.06"}, "run_times": ["a search for a fragment's poses with the learned potential PET-MAD (85 atoms): 556 s on 16 vCPUs (AMD EPYC).", "relaxations with a learned potential, and not DFT (85 atoms): 18 s on one shared H100.", "rev-vdW-DF2 relaxation of a slab, 6 runs (80 to 85 atoms): 67 to 256 s each on 16 vCPUs (AMD EPYC, Intel Xeon).", "rev-vdW-DF2 single point on a slab, with a search for lower electronic states, 3 runs (80 to 85 atoms): 26 to 531 s each on 16 vCPUs (AMD EPYC).", "r²SCAN+rVV10 single point on a slab, with a search for lower electronic states, 2 runs (80 to 85 atoms): 190 to 309 s each on 16 vCPUs (AMD EPYC, Intel Xeon).", "optB88-vdW single point on a slab, with a search for lower electronic states, 2 runs (80 to 85 atoms): 81 to 98 s each on 16 vCPUs (AMD EPYC, Intel Xeon).", "RPBE single point on a slab, with a search for lower electronic states, 2 runs (80 to 85 atoms): 41 to 88 s each on 16 vCPUs (Intel Xeon).", "rev-vdW-DF2 force constants of an adsorbate by finite differences in the DFT code (85 atoms): 1,258 s on 16 vCPUs (Intel Xeon)."]}